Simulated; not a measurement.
{"formula": "Ba2ZnZrSe5", "space_group": "Cmc2_1", "property": "spin–orbit splittings at the band edges", "method": {"name": "r²SCAN with spin–orbit coupling", "program": "dft", "known_error": "In our tests on 11 semiconductors with no atom heavier than tellurium, r²SCAN's split-off energies were typically 5% under the measured ones (in Carrier and Wei, arXiv:cond-mat/0403409), while its gaps are usually too narrow, and its spin splittings have had only one test against measurement (Sakano et al., arXiv:1205.3005)."}, "notes": ["The bands, and so the gap, were made self-consistent with spin–orbit coupling, with no atom moved.", "Coordinates of k are in the reciprocal axes of the conventional cell."], "caution": "The crystal's structure or ground state is in some doubt; see the notes after the results.", "structure": {"cell": {"a": 4.127, "b": 18.56, "c": 13.041}, "sites": [["Ba", "4a", 0, 0.1136, 0], ["Ba", "4a", 0, 0.1264, 0.3765], ["Zn", "4a", 0, 0.4417, 0.2457], ["Zr", "4a", 0, 0.2073, 0.6737], ["Se", "4a", 0, 0.0594, 0.6427], ["Se", "4a", 0, 0.2891, 0.0371], ["Se", "4a", 0, 0.3056, 0.3153], ["Se", "4a", 0, 0.3476, 0.6851], ["Se", "4a", 0, 0.4995, 0.408]], "relaxed_in": "r²SCAN+rVV10", "starting_structure": "a calculated one from the Alexandria database"}, "values": {"r²SCAN_gap_without_the_coupling_eV": 0.9, "r²SCAN_gap_with_the_coupling_eV": 0.79, "valence_top_at": "Γ", "conduction_bottom_at": "zone-boundary point k = (0, 1, 0)", "valence_split_off_energy_eV": 0.32, "valence_spin_splitting_meV": 0, "valence_spin_splitting_coefficient_α_eV_Å": 0.08, "conduction_spin_splitting_meV": 0, "conduction_spin_splitting_coefficient_α_eV_Å": "under 0.05"}, "ground_state": {"method": "r²SCAN+rVV10", "program": "dft", "energy_above_hull_meV_per_atom": 24, "magnetic_order": "none"}, "notes_on_the_results": {"notes": ["Without the coupling, the valence edge at Γ has three levels within 61 meV. With it, the second pair of levels there lies 36 meV lower than the first, and the third 340 meV lower. That fits one threefold level which the crystal field has split, with a split-off energy of 319 meV, though the levels' orbitals weren't examined.", "Without the coupling, the conduction edge isn't a threefold level that lies clear of the other bands, so it gets no split-off energy.", "Spins at the valence edge: the band's two branches lie within 1 meV of each other. Near Γ they part by 2αk, with a linear coefficient α of 0.08 eV Å along [1 0 0], 0.06 along [0 1 0], and next to nothing at right angles to both. The spins turn the opposite way to k as k goes round the point, in Dresselhaus's pattern. Their component along any one axis makes up at most 80% of their squared length, with each direction of k weighted by its splitting squared. But the spin–orbit field that splits the branches keeps less to one axis than the spins do, since they follow it more fully along some axes than along others. The field's share, which is the largest α² over the sum of α² along α's three principal axes, is 64%, and counts as the overall share. Rashba's pattern makes up 10% of the spins' squared length, with the same weights.", "Spins at the conduction edge: the band's two branches lie within 1 meV of each other. Near the zone-boundary point k = (0, 1, 0) they have no splitting that is linear in k, or one with a coefficient under 0.05 eV Å. The fit gives about 0.036, which is too small to be resolved here.", "The remaining notes are on the crystal's structure and ground state.", "At its size, the gap in r²SCAN+rVV10 is typically 20 to 40% too narrow, by our tests, and can be under half the real one."]}, "run_times": {"this_property": ["r²SCAN single point, 2 runs (18 atoms): 19 s (20 k-points) and 45 s (80 k-points) on 4 vCPUs (AMD EPYC).", "r²SCAN single point with band energies, 2 runs (18 atoms, 80 k-points): 16 s (bands at 8 k-points) and 35 s (bands at 69 k-points) on 16 vCPUs (AMD EPYC).", "r²SCAN+SOC single point with band energies (18 atoms, 40 k-points, with a search for the band edges over many further k-points): 2.5 min on 16 vCPUs (AMD EPYC).", "Together these used 57 vCPU-minutes."]}}